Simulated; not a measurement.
{"formula": "Ti2N", "space_group": "P4_2/mnm", "property": "dilute substitutional solute", "of": {"solute": "La", "on_the_site_of": "Ti"}, "method": {"name": "r²SCAN supercell, relaxed in a fixed cell and corrected for its strain", "program": "dft", "known_error": "In pure non-magnetic metals, plain r²SCAN missed 22 measured heats of solution by 0.13 eV on average and up to 0.5, 32 changes of volume by 0.6 Å³ and up to 3.8, with transition metals' the worst, and 18 bindings with a vacancy by 0.07 eV and up to 0.2, and all three heats at saturation were 0.3 to 0.7 eV too high; no compound was checked."}, "notes": ["One atom of La took the place of one of Ti in a supercell of 72 atoms that repeats every 9.9 Å, and the atoms were relaxed in the fixed cell.", "No site between the atoms was calculated. Each relaxation kept its starting symmetry, so a lower form with less would have been missed. Zero-point motion and the entropy of vibrations are left out."], "caution": "Some of these results are doubtful; see the notes after them.", "structure": {"cell": {"a": 4.935, "c": 3.022}, "sites": [["Ti", "4f", 0.2968, 0.2968, 0], ["N", "2a", 0, 0, 0]], "relaxed_in": "r²SCAN", "starting_structure": "a measured one from the Crystallography Open Database"}, "values": {"replaces": "Ti", "heat_of_solution_from_its_element_eV": 3.93, "chemical_potential_of_the_replaced_atom_for_that_heat_from_its_element_eV": -0.37, "heat_of_solution_at_saturation_eV": 3.93, "change_of_volume_Å3_per_solute_atom": 15.4}, "ground_state": {"method": "r²SCAN", "program": "dft", "energy_above_hull_meV_per_atom": 0, "magnetic_order": "none"}, "notes_on_the_results": {"notes": ["Its heat of solution on Ti is 3.93 eV, counted from double hcp La (space group P6_3/mmc). That is for the growth of the host that favours the solute most, with a chemical potential, counted from the element at 0 K, of −0.37 eV for Ti, in equilibrium with solid Ti₆N₅ from Alexandria. None of the compounds of La that were calculated would form first in that growth, so the heat at saturation is the same. The higher that is, the less dissolves there. The other elements' sites weren't calculated, and may be cheaper.", "Relaxing moves the nearest atoms: 3 N by 0.21 to 0.32 Å outwards. By the cell's stress and the host's bulk modulus, each atom of La would swell the crystal by 15.4 Å³, or 125% of a mean atom's volume. For the fixed cell's strain, 0.12 eV has been taken off its energy there. For so large a misfit, larger cells changed the heats by up to 0.2 eV in our tests. No moment was put on the solute."]}, "run_times": {"this_property": ["Choice of a supercell: 2 s on 16 vCPUs (AMD EPYC).", "r²SCAN single point, 3 runs (6 atoms, 2,400 k-points): 6 to 20 s each on 4 vCPUs (AMD EPYC), summing to 46 s.", "r²SCAN single point, 2 runs (72 atoms): 81 s (16 k-points, spin-polarised) and 3.3 min (200 k-points) on 16 vCPUs (AMD EPYC).", "r²SCAN relaxation in a fixed cell, 2 runs (72 atoms, 16 k-points): 45 s (5 steps) and 47 s (6 steps) on 16 vCPUs (AMD EPYC).", "Together these used 1.7 vCPU-hours.", "Its runs, timed or not, include those on the perfect crystal, but not any shared ones behind its elements' energies and its competing phases."]}}